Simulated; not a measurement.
{"formula": "LaPdIrO6", "space_group": "P-31c", "property": "infrared spectrum", "method": {"name": "r²SCAN, from the harmonic vibrations at Γ and the Born charges, with those charges from Berry phases, and with the electronic permittivity in HSE06", "program": "dft", "known_error": "In our tests of r²SCAN on 200 measured infrared and Raman lines of 41 crystals, half of the frequencies were within 1.6% and nine in ten within 7%, soft ones worst, but no intensity was compared with a measurement; none of those tests was on a magnet."}, "notes": ["In our tests HSE06's electronic permittivity was 5% below the measured one in MnO, and 7 to 25% below PBEsol+U's in four oxides.", "By symmetry, the optical modes are 3A1g + 8Eg, seen in Raman spectra alone; 5A2u + 9Eu, seen in infrared spectra alone; and 4A1u + 5A2g, seen in neither.", "Only a few kinds of bond are examined in naming a mode's motion, so it may also stretch others.", "The lines are at their harmonic, transverse frequencies. Stability away from Γ wasn't calculated. Intensities are areas, averaged over directions and for a mole of the formula as it's written. A relative one has the largest as 100, and is null where symmetry forbids the line. Brackets give the direction of the field that is absorbed. Only the main shares of the kinetic energy are given.", "The remaining notes are on the crystal's structure and ground state.", "The ground state's two gaps alone don't show whether spin–orbit coupling has inverted the bands.", "With spin–orbit coupling a gap in r²SCAN is usually too narrow, unless the bands are inverted, so it needn't be nearer the real one than the gap without.", "The magnetic orders were compared without spin–orbit coupling, which is strong on Ir, and can change which is lowest.", "r²SCAN can choose the wrong magnetic order, or give one to a crystal that really has none."], "caution": "Some of these results are doubtful; see the notes after them.", "values": {"infrared_active_lines": 14, "strongest_line_cm-1": 499, "its_intensity_km_per_mol": 3624, "total_intensity_km_per_mol": 7487, "highest_polar_longitudinal_frequency_cm-1": 684, "lines": [{"frequency_cm-1": 66, "symmetry": "Eg", "relative_intensity": null, "raman_active": true, "kinetic_energy": "Ir 47%, Pd 30%, O 24%"}, {"frequency_cm-1": 85, "symmetry": "Eu (⊥ c)", "relative_intensity": 2, "raman_active": false, "kinetic_energy": "La 91%"}, {"frequency_cm-1": 100, "symmetry": "A2g", "relative_intensity": null, "raman_active": false, "kinetic_energy": "Ir 55%, O 28%, Pd 17%"}, {"frequency_cm-1": 104, "symmetry": "Eu (⊥ c)", "relative_intensity": 8, "raman_active": false, "kinetic_energy": "La 77%"}, {"frequency_cm-1": 121, "symmetry": "A2u (∥ c)", "relative_intensity": 5, "raman_active": false, "kinetic_energy": "La 59%, O 30%"}, {"frequency_cm-1": 172, "symmetry": "A1u", "relative_intensity": null, "raman_active": false, "kinetic_energy": "La 99%"}, {"frequency_cm-1": 183, "symmetry": "Eu (⊥ c)", "relative_intensity": 1, "raman_active": false, "kinetic_energy": "O 76%"}, {"frequency_cm-1": 190, "symmetry": "A2u (∥ c)", "relative_intensity": 2, "raman_active": false, "kinetic_energy": "Pd 53%, Ir 35%"}, {"frequency_cm-1": 190, "symmetry": "A2g", "relative_intensity": null, "raman_active": false, "kinetic_energy": "Pd 57%, Ir 30%"}, {"frequency_cm-1": 207, "symmetry": "Eg", "relative_intensity": null, "raman_active": true, "kinetic_energy": "O 68%, Pd 18%"}, {"frequency_cm-1": 211, "symmetry": "A2u (∥ c)", "relative_intensity": 9, "raman_active": false, "kinetic_energy": "O 73%"}, {"frequency_cm-1": 261, "symmetry": "A2g", "relative_intensity": null, "raman_active": false, "kinetic_energy": "O 85%"}, {"frequency_cm-1": 268, "symmetry": "Eu (⊥ c)", "relative_intensity": 2, "raman_active": false, "kinetic_energy": "Ir 35%, O 32%, Pd 32%"}, {"frequency_cm-1": 276, "symmetry": "Eg", "relative_intensity": null, "raman_active": true, "kinetic_energy": "O 44%, Ir 30%, Pd 25%"}, {"frequency_cm-1": 283, "symmetry": "Eu (⊥ c)", "relative_intensity": 0, "raman_active": false, "kinetic_energy": "O 94%"}, {"frequency_cm-1": 290, "symmetry": "A1u", "relative_intensity": null, "raman_active": false, "kinetic_energy": "O 100%"}, {"frequency_cm-1": 304, "symmetry": "Eg", "relative_intensity": null, "raman_active": true, "kinetic_energy": "O 89%"}, {"frequency_cm-1": 317, "symmetry": "A1g", "relative_intensity": null, "raman_active": true, "kinetic_energy": "O 100%"}, {"frequency_cm-1": 408, "symmetry": "Eu (⊥ c)", "relative_intensity": 5, "raman_active": false, "kinetic_energy": "O 94%", "motion": "stretches Ir–O"}, {"frequency_cm-1": 431, "symmetry": "Eg", "relative_intensity": null, "raman_active": true, "kinetic_energy": "O 99%", "motion": "stretches Ir–O"}, {"frequency_cm-1": 499, "symmetry": "Eu (⊥ c)", "relative_intensity": 100, "raman_active": false, "kinetic_energy": "O 83%, Pd 15%", "motion": "stretches Pd–O"}, {"frequency_cm-1": 505, "symmetry": "A2g", "relative_intensity": null, "raman_active": false, "kinetic_energy": "O 90%", "motion": "stretches Pd–O and Ir–O"}, {"frequency_cm-1": 506, "symmetry": "A2u (∥ c)", "relative_intensity": 2, "raman_active": false, "kinetic_energy": "O 92%", "motion": "stretches Ir–O and Pd–O"}, {"frequency_cm-1": 513, "symmetry": "Eg", "relative_intensity": null, "raman_active": true, "kinetic_energy": "O 83%", "motion": "stretches Pd–O"}, {"frequency_cm-1": 532, "symmetry": "Eu (⊥ c)", "relative_intensity": 0, "raman_active": false, "kinetic_energy": "O 99%", "motion": "stretches Pd–O"}, {"frequency_cm-1": 543, "symmetry": "Eg", "relative_intensity": null, "raman_active": true, "kinetic_energy": "O 98%", "motion": "stretches Pd–O"}, {"frequency_cm-1": 544, "symmetry": "A1u", "relative_intensity": null, "raman_active": false, "kinetic_energy": "O 99%", "motion": "stretches Pd–O"}, {"frequency_cm-1": 545, "symmetry": "A1g", "relative_intensity": null, "raman_active": true, "kinetic_energy": "O 100%", "motion": "stretches Pd–O"}, {"frequency_cm-1": 564, "symmetry": "A2u (∥ c)", "relative_intensity": 39, "raman_active": false, "kinetic_energy": "O 75%, Pd 17%"}, {"frequency_cm-1": 565, "symmetry": "Eu (⊥ c)", "relative_intensity": 32, "raman_active": false, "kinetic_energy": "O 94%", "motion": "stretches Ir–O"}, {"frequency_cm-1": 579, "symmetry": "Eg", "relative_intensity": null, "raman_active": true, "kinetic_energy": "O 95%", "motion": "stretches Ir–O"}, {"frequency_cm-1": 664, "symmetry": "A1u", "relative_intensity": null, "raman_active": false, "kinetic_energy": "O 99%", "motion": "stretches Ir–O"}, {"frequency_cm-1": 679, "symmetry": "A2g", "relative_intensity": null, "raman_active": false, "kinetic_energy": "O 85%", "motion": "stretches Ir–O and Pd–O"}, {"frequency_cm-1": 693, "symmetry": "A1g", "relative_intensity": null, "raman_active": true, "kinetic_energy": "O 100%", "motion": "stretches Ir–O"}]}, "structure": {"cell": {"a": 5.227, "c": 10.296}, "sites": [["La", "2b", 0, 0, 0], ["Pd", "2c", "1/3", "2/3", 0.25], ["Ir", "2d", "2/3", "1/3", 0.25], ["O", "12i", 0.006, 0.3711, 0.6451]], "relaxed_in": "r²SCAN", "starting_structure": "a calculated one from the Alexandria database"}, "ground_state": {"method": "r²SCAN", "program": "dft", "energy_above_hull_meV_per_atom": 19, "magnetic_order": "antiferromagnetic"}, "notes_on_the_results": {"notes": ["The Born charges, as means over directions and each element's atoms, are 4.93 for La, 3.29 for Pd, 4.36 for Ir and −2.10 for O. A line's dipole needn't follow from the mean Born charges, since their principal values run from 4.23 to 6.34 for La, from 1.09 to 4.38 for Pd, from 3.32 to 4.88 for Ir and from −3.18 to −0.51 for O.", "Spin–orbit coupling more than halves the gap in r²SCAN, so these values, which leave it out, may be far off.", "The remaining notes are on the crystal's structure and ground state.", "Without a U, the gap in r²SCAN of a compound with moments on an open d shell can be several times too narrow."]}, "run_times": {"this_property": ["r²SCAN finite-difference Γ-point phonons with their ground state (18 atoms, 196 k-points, spin-polarised): 12 min on 16 vCPUs (AMD EPYC).", "r²SCAN single point with Berry-phase polarisation, 10 runs (18 atoms, 196 k-points, spin-polarised): 10 to 41 s each on 16 vCPUs (AMD EPYC), summing to 5.5 min.", "HSE06 single point (18 atoms, 48 k-points, spin-polarised): 43 s on 16 vCPUs (AMD EPYC).", "HSE06 DFPT permittivity and Born charges with their ground state (18 atoms, 48 k-points, further k-points of its own for the field's response, spin-polarised): 13 min on 32 vCPUs (Intel Xeon).", "Together these used 12 vCPU-hours."]}}